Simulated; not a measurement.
{"formula": "ScNbSi", "space_group": "I4/mmm", "property": "relaxed structure and formation energy", "method": {"name": "r²SCAN", "program": "dft", "known_error": "On alloys and other crystals with few anions or none in our tests, it missed measured formation enthalpies by 0.05 eV per atom and volumes by 1.5% on average. Its competing phases and elements may have used any of our builds. Put on one zero, their energies agreed within 0.13 meV per atom in nine of ten, but about one magnetic run in fifty ended in another state."}, "notes": ["A learned potential took the relaxation's first steps, and DFT finished it. No distortion of lower symmetry was looked for, except any that an order of spins or orbitals brings, so the crystal may be unstable against one.", "The hull is built from a list of measured and predicted phases of these elements, in the same method. Most of those were relaxed by a learned potential and then loosely by DFT, which in a few left the potential's cell as it was.", "In our tests the cohesive energies of 22 transition metals missed by 0.4 eV per atom on average, and a compound carries its elements' errors in proportion.", "The states at the Fermi level are averaged over about 0.1 eV.", "The formation energy is relative to hcp Sc (ferromagnetic in r²SCAN, unlike the real metal; the moments lower that metal by about 40 meV per Sc atom), bcc Nb and diamond Si."], "caution": "Some of these results are doubtful; see the notes after them.", "structure": {"cell": {"a": 3.866, "c": 14.826}, "sites": [["Sc", "4e", 0, 0, 0.1763], ["Nb", "4c", 0, 0.5, 0], ["Si", "4e", 0, 0, 0.368]], "relaxed_in": "r²SCAN", "before_relaxation": {"source": "a calculated one from the Alexandria database", "space_group": "I4/mmm", "cell": {"a": 3.883, "c": 14.766}, "sites": [["Sc", "4e", 0, 0, 0.1759], ["Nb", "4c", 0, 0.5, 0], ["Si", "4e", 0, 0, 0.3669]]}}, "values": {"formation_energy_eV_per_atom": -0.667, "energy_above_hull_meV_per_atom": 27, "cohesive_energy_eV_per_atom": 5.71, "band_gap_eV": 0.0, "states_at_fermi_level_per_eV_per_atom": 0.76, "unenhanced_sommerfeld_coefficient_mJ_per_K2_per_mol_of_atoms": 1.8, "density_g_per_cm3": 4.97, "volume_Å3_per_atom": 18.47, "magnetic_order": "antiferromagnetic", "kind_of_order_is_decided_in_this_method": true, "net_moment_μB_per_formula_unit": 0.0, "dimensions_of_bonding": 3, "is_polar": false, "nearest_neighbours_Å": {"Nb–Nb": 2.73, "Nb–Si": 2.75, "Sc–Si": 2.81}, "neighbours": {"Sc": "5 Si (4 at 2.81 and 1 at 2.84 Å), 4 Nb at 3.25 Å and 4 Sc at 3.50 Å", "Nb": "4 Nb at 2.73 Å, 4 Si at 2.75 Å and 4 Sc at 3.25 Å [distorted cuboctahedron]", "Si": "4 Nb at 2.75 Å and 5 Sc (4 at 2.81 and 1 at 2.84 Å)"}, "shortest_distances_of_other_pairs_Å": {"Si–Si": 3.87}, "lowest_mixture_of_other_formulas": [{"formula": "Sc5Si3", "space_group": "P6_3/mcm", "share_of_atoms": 0.533, "formation_energy_eV_per_atom": -0.81, "structure_is_from": "the Materials Project"}, {"formula": "Nb5Si3", "space_group": "I4/mcm", "share_of_atoms": 0.356, "formation_energy_eV_per_atom": -0.738, "structure_is_from": "the Materials Project"}, {"formula": "Nb", "share_of_atoms": 0.111}], "energy_above_that_mixture_meV_per_atom": 27}, "notes_on_the_results": {"notes": ["In a separate calculation of its elastic constants at 0 K, a strain lowered the structure's energy, so it came out mechanically unstable. These values are for it undistorted.", "Another structure of this formula, one from Alexandria in space group P4/nmm, lies 27 meV per atom below the crystal. That structure has a formation energy of −0.694 eV per atom and 18.6 Å³ per atom, and is listed with 6 atoms in its primitive cell. On its own mesh of k-points, that structure's gap is zero in r²SCAN.", "DFT often gives a metal weak moments that the real one lacks, so this one's may not be real."]}, "run_times": {"relaxation_and_ground_state": ["The learned potential PET-MAD, first guess at the structure, which DFT may not use (6 atoms): 13 s on 4 vCPUs (AMD EPYC).", "r²SCAN single point, 10 runs: from 9 s (6 atoms, 400 k-points, light settings) to 40 s (12 atoms, 196 k-points, spin-polarised, light settings) on 4 vCPUs (Intel Xeon), summing to 3.6 min.", "r²SCAN single point, 5 runs (12 atoms, spin-polarised): from 17 s (200 k-points, light settings) to 41 s (288 k-points, light settings) on 16 vCPUs (Intel Xeon), summing to 2.5 min.", "r²SCAN relaxation (6 atoms, 400 k-points, spin-polarised, 4 steps): 10 s on 16 vCPUs (Intel Xeon).", "r²SCAN single point with band energies (12 atoms, 392 k-points, bands at 111 k-points, spin-polarised): 48 s on 16 vCPUs (Intel Xeon).", "Together these used 72 vCPU-minutes."]}}